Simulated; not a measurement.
{"formula": "Eu3BeO5", "space_group": "Pnma", "property": "band gap", "method": {"name": "HSE06, without phonons or spin–orbit coupling", "program": "dft", "known_error": "We have no test on trivalent europium, whose empty 4f level may set the gap, and in our tests on three chalcogenides of divalent europium, whose gaps start from 4f levels, HSE06 was 1 to 1.5 eV narrower than the measured gap."}, "notes": ["HSE06 with spin–orbit coupling isn't set up here for magnets.", "Spin–orbit coupling, which is left out, splits a partly filled f shell, and may change this gap markedly.", "The remaining notes are on the crystal's structure and ground state.", "A measured crystal that otherwise matches it is reported with a distortion to a lower symmetry, which the calculated one lacks.", "r²SCAN can make the volume of a compound of divalent Eu 5% too small. It also binds trivalent Eu too weakly, by about 0.6 eV for each Eu atom beyond its usual error, in our test against measurement.", "r²SCAN can choose the wrong magnetic order in a metal."], "caution": "The crystal's structure or ground state is in some doubt; see the notes after the results.", "values": {"band_gap_eV": 0.53, "gap_type": "direct", "valence_top_at": "Γ", "conduction_bottom_at": "Γ", "least_direct_gap_eV": 0.53, "band_gap_with_spin_orbit_eV": null}, "structure": {"cell": {"a": 9.437, "b": 7.171, "c": 6.49}, "sites": [["Eu", "4c", 0.0221, 0.25, 0.0921], ["Eu", "8d", 0.1718, 0.0212, 0.5813], ["Be", "4c", 0.3981, 0.25, 0.8072], ["O", "4c", 0.2248, 0.25, 0.8636], ["O", "4c", 0.2778, 0.25, 0.3379], ["O", "4c", 0.4892, 0.25, 0.0216], ["O", "8d", 0.0689, 0.5564, 0.1948]], "relaxed_in": "r²SCAN", "starting_structure": "a measured one from the Crystallography Open Database"}, "ground_state": {"method": "r²SCAN", "program": "dft", "energy_above_hull_meV_per_atom": 0, "band_gap_eV": 0.0, "magnetic_order": "ferromagnetic"}, "notes_on_the_results": {"notes": ["Both edges belong to the majority spin.", "The structure was relaxed as a metal's, since r²SCAN leaves it no gap.", "The remaining notes are on the crystal's structure and ground state.", "The crystal's relaxation began in space group P2_1/c with 36 atoms in the primitive cell, and ended within 0.03 Å of the higher symmetry of space group Pnma.", "Its Eu has a moment of about 6 μB, which marks it as trivalent, or nearly so. The real trivalent ion has no moment in its ground state, since its orbital moment, which is left out here, cancels its spin. r²SCAN also puts its one empty majority-spin 4f level at or just above the Fermi level, which closes any real gap or makes it far too narrow.", "r²SCAN puts europium's filled 4f states too high, which often closes a gap, and then makes its magnetic order unreliable. In that functional the crystal's electrons nearly fill whole bands, so the real one may well be a semiconductor."]}, "run_times": {"this_property": ["HSE06 single point with band energies, 3 runs (36 atoms, 54 k-points, spin-polarised): from 56 min to 94 min (both of those: bands at 13 k-points) on 32 vCPUs (Intel Xeon), summing to 4.0 h.", "PBEsol+U single point, 2 runs (36 atoms, 8 k-points, spin-polarised): 1.8 to 11 min each on 4 vCPUs (Intel Xeon).", "PBEsol+U search for the lowest filling of the orbitals (36 atoms, 8 k-points, spin-polarised, light settings): 5.0 min on 16 vCPUs (AMD EPYC).", "Together these used 129 vCPU-hours."]}}